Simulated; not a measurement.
{"material": "amorphous Ti₀.₉Sm₀.₁O₁.₁₉N₀.₅₁ on monolayer MoS₂", "family": "amorphous insulators on monolayer channels", "design": {"channel": "MoS2", "host": "Ti", "guest": "Sm", "share": 0.1, "nitrogen": 0.3}, "what": "one cell of amorphous Ti₀.₉Sm₀.₁O₁.₁₉N₀.₅₁", "formula": "Sm4Ti35N20O46", "method": "Quenched from the melt with the learned potential PET-MAD, which also gave the vibrations, and relaxed with its cell in r²SCAN (our DFT code). The gap with vibrations is from one snapshot, so its difference from the gap at rest is noisy. A gap is at Γ. It passes over one filled level for every 20 anions, and up to as many empty ones that are spread over fewer than ten atoms. Our DFT code is version 0.2.0, and VASP is version 6.6.1, in our patched build r10. PET-MAD gives forces in two ways, as the gradient of its energy and by a quicker direct prediction, which needn't agree with it. This cell was quenched with the gradient, and the glasses in the method's own check against measurements with the direct forces. The optical permittivity is from r²SCAN in VASP.", "check_against_measurements": {"summary": "This method failed its check, against 20 barriers for holes by photoemission on MoS₂ and WS₂ of one or more layers. A change of insulator was 1.31 eV off (root mean square), where 0.5 was allowed and predicting no change gives 1.28. The values were 1.0 eV off, and the worst, one each of TiO₂ and ZnO, 2.5 eV. Three changes of channel on silica were 0.95 eV off, against 0.57. Six conduction edges by internal photoemission were from 0.4 eV too low to 1.4 eV too high. These figures are from before hydrogen was tethered to the anions in the melt. The channel's gap, which the barrier for electrons subtracts, is unchecked, as are the density, the permittivity and the bonds.", "properties": {}}, "known_limit": "Where our DFT code holds a lanthanide's 4f shell in the core, it uses pslibrary's PAW files with an added f projector. That projector was set by agreement with VASP, so a repeat in VASP isn't wholly independent.", "caveats": ["The learned potential treated Sm as Y. DFT has Sm with its 4f shell in the core, so the edges leave out any 4f levels.", "By our own rule, a cell is partly crystallised if its cations' strongest Bragg peak is over half a perfect crystal's. Glassy ones have 0.15 to 0.4 of it, and some lie between.", "The hybrid's gaps of these glasses can miss those of real films by about 2 eV either way. Silica's is 9.9 eV against a measured 8.9 (Afanas'ev and Stesmans, 2000)."], "quench_ps": 13.8, "partly_crystallised": false, "density_g_cm3": 3.91, "optical_permittivity_zz": 5.588, "gap_ev": {"r2scan": 2.602, "hse06": 3.528, "dielectric_dependent_pbe0": 3.709, "dielectric_dependent_pbe0_with_vibrations": 3.412}, "cations": {"Sm": {"anions_around": 7.25, "median_bond_angstrom": 2.408}, "Ti": {"anions_around": 5.4, "median_bond_angstrom": 1.962}}, "largest_force_left_ev_angstrom": 0.039, "structure_from_learned_potential": {"lattice_angstrom": [[11.136, 0.0, 0.0], [0.0, 11.136, 0.0], [0.0, 0.0, 11.136]], "sites_fractional": [["O", 0.4741, 0.4468, 0.0479], ["O", 0.1053, 0.8137, 0.5499], ["O", 0.8759, 0.6503, 0.1727], ["O", 0.1755, 0.7996, 0.114], ["O", 0.0039, 0.9148, 0.2639], ["O", 0.3133, 0.6258, 0.9072], ["Ti", 0.1875, 0.1012, 0.7899], ["Ti", 0.3406, 0.2991, 0.6929], ["Ti", 0.5731, 0.1414, 0.6856], ["Ti", 0.1661, 0.9272, 0.209], ["Ti", 0.9107, 0.5452, 0.3341], ["Ti", 0.0466, 0.2739, 0.4286], ["Ti", 0.7307, 0.7133, 0.2351], ["N", 0.3534, 0.3672, 0.5272], ["O", 0.3951, 0.8281, 0.7807], ["O", 0.459, 0.1861, 0.4162], ["Ti", 0.2769, 0.6738, 0.066], ["N", 0.6989, 0.2523, 0.3771], ["O", 0.0112, 0.4691, 0.7071], ["Ti", 0.3584, 0.3753, 0.138], ["O", 0.3756, 0.8131, 0.5426], ["O", 0.4295, 0.3709, 0.285], ["Ti", 0.1638, 0.0038, 0.5029], ["Sm", 0.4678, 0.5821, 0.274], ["O", 0.6597, 0.7837, 0.5842], ["O", 0.1239, 0.1814, 0.9259], ["N", 0.6787, 0.325, 0.0368], ["O", 0.9002, 0.9796, 0.0528], ["O", 0.419, 0.2156, 0.0721], ["Ti", 0.6597, 0.4296, 0.6922], ["Ti", 0.8147, 0.3315, 0.9432], ["Ti", 0.0592, 0.284, 0.169], ["O", 0.556, 0.9555, 0.6943], ["Ti", 0.5502, 0.3186, 0.4441], ["O", 0.7684, 0.1274, 0.1649], ["O", 0.8796, 0.8489, 0.6318], ["N", 0.8182, 0.6792, 0.3969], ["O", 0.7584, 0.9274, 0.8281], ["Ti", 0.5538, 0.7663, 0.049], ["O", 0.3835, 0.3006, 0.8563], ["O", 0.2117, 0.3034, 0.0905], ["N", 0.2025, 0.9746, 0.6685], ["Ti", 0.2501, 0.8095, 0.6931], ["Ti", 0.2579, 0.1392, 0.0423], ["O", 0.5312, 0.9207, 0.9741], ["O", 0.8275, 0.0131, 0.3732], ["N", 0.2757, 0.5333, 0.1665], ["Sm", 0.7104, 0.0235, 0.9977], ["N", 0.4173, 0.7311, 0.1294], ["N", 0.5726, 0.1356, 0.8577], ["Sm", 0.1481, 0.5703, 0.7945], ["N", 0.5046, 0.618, 0.6652], ["O", 0.6018, 0.7068, 0.3502], ["Ti", 0.9826, 0.092, 0.962], ["N", 0.1126, 0.7763, 0.7802], ["O", 0.242, 0.6476, 0.6153], ["O", 0.3304, 0.4746, 0.7266], ["N", 0.5713, 0.6546, 0.9216], ["N", 0.931, 0.3414, 0.07], ["N", 0.3088, 0.0498, 0.9004], ["Ti", 0.9004, 0.4134, 0.6147], ["N", 0.9405, 0.2233, 0.3018], ["N", 0.3098, 0.5927, 0.4043], ["O", 0.0674, 0.5729, 0.9782], ["O", 0.191, 0.2451, 0.7065], ["O", 0.8046, 0.5147, 0.9621], ["Ti", 0.1805, 0.5176, 0.303], ["Ti", 0.3767, 0.5349, 0.5605], ["Ti", 0.6388, 0.5148, 0.0011], ["Ti", 0.7355, 0.9206, 0.6765], ["N", 0.0674, 0.111, 0.1325], ["O", 0.689, 0.8392, 0.1369], ["Ti", 0.4539, 0.9882, 0.8477], ["Ti", 0.2161, 0.7271, 0.4503], ["O", 0.0081, 0.0134, 0.5292], ["Ti", 0.4563, 0.5731, 0.8244], ["O", 0.7271, 0.0792, 0.6028], ["Ti", 0.3094, 0.2633, 0.4045], ["O", 0.2185, 0.8916, 0.3669], ["N", 0.7606, 0.5144, 0.5846], ["O", 0.4097, 0.1387, 0.6786], ["Ti", 0.9465, 0.5305, 0.0674], ["Ti", 0.5137, 0.2769, 0.9466], ["O", 0.9826, 0.4454, 0.456], ["Ti", 0.0295, 0.8939, 0.7001], ["N", 0.5833, 0.3008, 0.6164], ["O", 0.8453, 0.1649, 0.9143], ["O", 0.0276, 0.0172, 0.8165], ["O", 0.9178, 0.25, 0.5508], ["O", 0.5714, 0.4392, 0.8431], ["O", 0.545, 0.5051, 0.4545], ["Ti", 0.676, 0.6361, 0.4931], ["O", 0.2852, 0.0303, 0.1594], ["O", 0.7924, 0.3585, 0.7598], ["O", 0.6348, 0.6072, 0.1437], ["Ti", 0.7799, 0.2856, 0.2231], ["Ti", 0.9181, 0.052, 0.2154], ["Sm", 0.9383, 0.8415, 0.4354], ["N", 0.1821, 0.1657, 0.462], ["N", 0.1699, 0.3458, 0.321], ["O", 0.7952, 0.4495, 0.2753], ["Ti", 0.4974, 0.7945, 0.6422], ["O", 0.0865, 0.6608, 0.3684], ["O", 0.0297, 0.4916, 0.2149], ["Ti", 0.8035, 0.1493, 0.463]]}, "structure_after_r2scan": {"lattice_angstrom": [[11.321, 0.215, 0.077], [0.215, 10.857, 0.014], [0.077, 0.014, 11.384]], "sites_fractional": [["O", 0.4814, 0.4483, 0.0613], ["O", 0.1073, 0.8255, 0.5537], ["O", 0.8718, 0.642, 0.1706], ["O", 0.1693, 0.8012, 0.1081], ["O", 0.9992, 0.9029, 0.2593], ["O", 0.3119, 0.6251, 0.9097], ["Ti", 0.1859, 0.1081, 0.7952], ["Ti", 0.3396, 0.3058, 0.6978], ["Ti", 0.5693, 0.1402, 0.6869], ["Ti", 0.1602, 0.9294, 0.2041], ["Ti", 0.9012, 0.5342, 0.3267], ["Ti", 0.0554, 0.2544, 0.4392], ["Ti", 0.7286, 0.7128, 0.2295], ["N", 0.3497, 0.3702, 0.5334], ["O", 0.401, 0.8086, 0.7712], ["O", 0.4774, 0.1952, 0.4249], ["Ti", 0.2804, 0.6773, 0.0648], ["N", 0.721, 0.2458, 0.4184], ["O", 0.001, 0.492, 0.6881], ["Ti", 0.3538, 0.3722, 0.1319], ["O", 0.371, 0.8236, 0.5406], ["O", 0.4094, 0.3583, 0.2763], ["Ti", 0.1621, 0.0019, 0.4979], ["Sm", 0.4702, 0.5715, 0.2623], ["O", 0.6667, 0.7886, 0.5756], ["O", 0.1333, 0.1813, 0.9374], ["N", 0.6703, 0.3204, 0.993], ["O", 0.8981, 0.9897, 0.0556], ["O", 0.4219, 0.2119, 0.0598], ["Ti", 0.6537, 0.4454, 0.6952], ["Ti", 0.8149, 0.3317, 0.9285], ["Ti", 0.0553, 0.279, 0.1739], ["O", 0.5551, 0.9523, 0.6948], ["Ti", 0.5677, 0.3185, 0.4669], ["O", 0.7648, 0.1369, 0.1796], ["O", 0.8902, 0.867, 0.6367], ["N", 0.8136, 0.6734, 0.3895], ["O", 0.7508, 0.9162, 0.8342], ["Ti", 0.5536, 0.7692, 0.0521], ["O", 0.372, 0.3114, 0.8584], ["O", 0.2134, 0.2902, 0.1089], ["N", 0.1888, 0.9805, 0.6706], ["Ti", 0.2524, 0.8127, 0.686], ["Ti", 0.2715, 0.1327, 0.0388], ["O", 0.529, 0.9248, 0.9754], ["O", 0.8234, 0.0037, 0.3799], ["N", 0.2696, 0.5347, 0.1631], ["Sm", 0.7064, 0.0368, 0.0032], ["N", 0.4149, 0.7362, 0.1268], ["N", 0.564, 0.1343, 0.8512], ["Sm", 0.1496, 0.5579, 0.7918], ["N", 0.5163, 0.6206, 0.65], ["O", 0.6, 0.7018, 0.3439], ["Ti", 0.9846, 0.1076, 0.9734], ["N", 0.1233, 0.7752, 0.7822], ["O", 0.2429, 0.6493, 0.6058], ["O", 0.3439, 0.4876, 0.7216], ["N", 0.5697, 0.6648, 0.9188], ["N", 0.9448, 0.3224, 0.0565], ["N", 0.3114, 0.0437, 0.8912], ["Ti", 0.8961, 0.4177, 0.6089], ["N", 0.9471, 0.2163, 0.3108], ["N", 0.3092, 0.5916, 0.3987], ["O", 0.0559, 0.5594, 0.971], ["O", 0.1891, 0.26, 0.717], ["O", 0.801, 0.5115, 0.9712], ["Ti", 0.1764, 0.517, 0.3019], ["Ti", 0.3813, 0.5374, 0.555], ["Ti", 0.632, 0.5114, 0.9938], ["Ti", 0.738, 0.9126, 0.6851], ["N", 0.0662, 0.1, 0.1431], ["O", 0.6854, 0.8455, 0.139], ["Ti", 0.4585, 0.9819, 0.8455], ["Ti", 0.2147, 0.725, 0.4485], ["O", 0.009, 0.0456, 0.4909], ["Ti", 0.4536, 0.6053, 0.8176], ["O", 0.7321, 0.0763, 0.6178], ["Ti", 0.3214, 0.2695, 0.4089], ["O", 0.2089, 0.8892, 0.3619], ["N", 0.7489, 0.511, 0.5753], ["O", 0.4075, 0.1447, 0.6757], ["Ti", 0.9439, 0.5164, 0.0649], ["Ti", 0.5089, 0.2835, 0.9351], ["O", 0.9645, 0.4401, 0.4495], ["Ti", 0.0351, 0.8983, 0.7163], ["N", 0.5814, 0.3076, 0.6335], ["O", 0.8469, 0.1628, 0.9036], ["O", 0.0318, 0.0231, 0.8315], ["O", 0.9332, 0.2495, 0.5664], ["O", 0.5558, 0.455, 0.8412], ["O", 0.5413, 0.4958, 0.4482], ["Ti", 0.6724, 0.6389, 0.4853], ["O", 0.2878, 0.0196, 0.1513], ["O", 0.7906, 0.3755, 0.7596], ["O", 0.6346, 0.6141, 0.1325], ["Ti", 0.7905, 0.2732, 0.2714], ["Ti", 0.9168, 0.0439, 0.2159], ["Sm", 0.9389, 0.8306, 0.4373], ["N", 0.2063, 0.1585, 0.4626], ["N", 0.1658, 0.348, 0.3426], ["O", 0.7812, 0.4445, 0.2683], ["Ti", 0.4998, 0.7983, 0.6283], ["O", 0.085, 0.6582, 0.3726], ["O", 0.0273, 0.4768, 0.2125], ["Ti", 0.8268, 0.1273, 0.4881]]}, "run_times": ["r²SCAN and HSE06 on the channel in our DFT code, 2 runs (3 to 12 atoms): 8 to 30 s each on 16 vCPUs (AMD EPYC, Intel Xeon).", "melt and quench of the film with PET-MAD, 16 runs (122 atoms): 1,576 to 4,232 s each on 4 vCPUs (AMD EPYC).", "relaxation of the sheet on the film with PET-MAD and D3, 16 runs (158 atoms): 434 to 843 s each on 4 vCPUs (AMD EPYC).", "r²SCAN+rVV10 relaxation of the stack in our DFT code, 16 runs (158 atoms): 72 to 212 s each on 16 vCPUs (AMD EPYC, Intel Xeon).", "melt, quench and vibrations of the glass with PET-MAD, on its energy's gradient, 6 runs (105 atoms): 2,290 to 3,700 s each on 4 vCPUs (AMD EPYC, Intel Xeon).", "r²SCAN relaxation of the glass in our DFT code, 6 runs (105 atoms): 213 to 649 s each on 16 vCPUs (AMD EPYC, Intel Xeon).", "levels of the glass in our DFT code, once with HSE06 and twice with dielectric-dependent PBE0, 6 runs (105 atoms): 326 to 633 s each on 16 vCPUs (AMD EPYC, Intel Xeon)."]}